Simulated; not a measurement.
{"material": "amorphous SiO₂/largely crystalline HfO₂ with an oxide layer of 50% La and 50% Nb, at 10.9×10¹⁴ cations/cm²", "family": "thinner and thicker dipole layers between amorphous silica and largely crystalline hafnia", "design": {"dopant": "La", "codopant": "Nb", "share": 50, "cations": 12}, "added_cations_1e14_per_cm2": {"La": 5.44, "Nb": 5.44}, "method": "Learned potentials made this structure. NEP89 quenched the two films, and PET-MAD relaxed them, and then, with every mass set to 25 u, melted the middle of the stack at 5000 K, held it at 3200 K for 4.5 ps, cooled it to 1400 K in 9 ps and then to 100 K, and relaxed it. r²SCAN at 500 eV (PAW, Γ point, dipole correction) then relaxed it for up to 12 steps, towards 0.12 eV/Å. Atoms tagged 0 stayed where the potentials put them, and those tagged 2 moved as one body. The undoped stacks' and crystalline oxides' values were calculated beforehand in the DFT code, with the same PAW files. A threshold shift is the vacuum step of a blank, which is the same stack with a layer of HfO₂, less this stack's. The blank's layer has as many cations as this one. What HSE06 adds to the blank is taken from a blank with eight. No cell was tested for whether bonds still join the silica to the hafnia.", "check_against_measurements": "At this dose the method failed its check. With La, Al and Y, mean shifts from the blank were 0.37 V off, where predicting no shift gives 0.29, though the three came out in the measured order. From the stack with no layer, which wasn't the check's zero, they were 0.20 V off. The measured values were interpolated or scaled from other doses, and the other elements and quantities are unchecked at this one. Measured with La alone, in other stacks: −55 mV for each 10¹⁴/cm² (Suarez-Segovia et al., IEEE Electron Device Letters), and −0.35 V from a cap of unknown dose (Sato et al., VLSI Symposium 2008). No measured shift was compared for Nb.", "limits": "There is no silicon channel, gate metal or fixed charge, and the layer was put at the interface by hand. The potentials have no explicit long-range electrostatics. PET-MAD's energies favour large dipoles more than r²SCAN's do, so it probably exaggerates differences between layers. The slab's free faces can set its gap. The melt's height is fixed by an assumed volume for each oxide, which the added thickness mostly repeats.", "note": "This is one small glass. Its step scatters from glass to glass by 0.6 to 1.2 V, depending on the layer, so only the mean of many is a prediction. A state's shares are as the DFT code divides it among the atoms, and another division would give other shares.", "zero_of_the_shifts": "The blank only adds HfO₂ to HfO₂, which should shift nothing, yet its vacuum step lies 0.41 ± 0.05 V from that of the stack with no layer, for an unknown cause. So the zero of these shifts is unsure by about that much, and those from the blank were mostly more negative than the measured ones.", "threshold_shift_of_all_cells_V": {"mean": -0.447, "standard_error": 0.075, "cells": 128, "mean_from_the_stack_with_no_layer": -0.037}, "r2SCAN": {"vacuum_step_hafnia_less_silica_eV": -0.823, "slab_gap_eV": 3.347, "highest_filled_state_shares": {"O": 0.95, "Si": 0.0, "Hf": 0.04, "Nb": 0.0, "La": 0.0}, "lowest_empty_state_shares": {"O": 0.31, "Si": 0.0, "Hf": 0.05, "Nb": 0.63, "La": 0.01}, "threshold_shift_V": -1.264, "largest_force_left_eV_per_angstrom": 0.079, "dopants": {"La": {"effective_coordination_number": 5.68, "oxygen_bond_angstrom": 2.428, "share_of_its_oxygens_on_Si": 0.23, "share_of_its_oxygens_on_Hf": 0.65}, "Nb": {"effective_coordination_number": 4.73, "oxygen_bond_angstrom": 1.923, "share_of_its_oxygens_on_Si": 0.21, "share_of_its_oxygens_on_Hf": 0.61}}, "Si_O_Si_bridges": 41, "oxygens_on_one_Si": 14, "O_O_bonds": 0}, "structure_from_the_learned_potentials": {"cell_angstrom": [10.5, 10.5, 31.0], "elements": "O O Si O Si O O O O O Si Si O O O O O O O Si O O Si O O O O O Si O O O O Si O Si O Si O O Si O O O Si O O O Si O Si Si Si Si Si O O O O O O O O O Si Si Si Si O Si O Si O O O Hf O O O O O O O Hf Hf O O O O O Hf Hf O O O O O O Hf Hf O O Hf O Hf O O Hf Hf O Hf Hf O O Hf O Hf O O Hf O O O O O O Hf O Hf O O Hf O O O Hf O Hf Hf O O Hf Hf O O O Nb O O O Nb O Nb O O O O O O O O O La O O O O O La La O O O Nb La Nb La Nb O La", "tags": "111011001000011111000100110010101011101010011011010000000011000001111111212212121112222111212211112111111221122112221222212122221122111211222112111111111111111111111111111111111111", "positions_angstrom": [[3.392, 3.391, 15.299], [0.452, 7.243, 10.012], [1.307, 0.64, 9.202], [2.556, 7.418, 8.624], [2.18, 1.03, 12.005], [5.776, 2.173, 11.249], [2.048, 0.667, 7.797], [3.734, 3.728, 5.864], [10.356, 1.274, 8.892], [0.396, 8.59, 7.58], [4.088, 7.032, 8.274], [5.14, 9.681, 6.745], [4.251, 5.845, 7.187], [1.564, 8.827, 14.916], [3.987, 8.394, 13.895], [6.761, 4.204, 12.483], [1.278, 9.612, 9.729], [0.107, 5.629, 12.036], [7.866, 5.01, 7.475], [4.957, 4.532, 6.548], [5.914, 10.472, 7.947], [9.17, 2.56, 10.798], [1.022, 4.642, 8.438], [4.654, 8.32, 7.484], [6.524, 7.16, 14.27], [8.072, 10.438, 9.642], [7.579, 8.41, 7.775], [7.849, 2.363, 8.214], [9.629, 1.9, 12.224], [9.134, 9.117, 5.703], [5.932, 0.421, 20.066], [1.551, 3.405, 7.526], [6.96, 4.256, 9.891], [1.189, 8.236, 8.928], [0.419, 8.248, 17.202], [0.126, 8.489, 15.634], [8.132, 8.425, 12.148], [7.139, 3.821, 8.294], [2.64, 6.446, 11.565], [9.204, 5.132, 5.332], [1.168, 6.087, 10.927], [6.347, 9.361, 5.67], [3.873, 10.435, 6.072], [1.74, 5.004, 9.798], [4.971, 7.106, 13.917], [7.524, 7.031, 5.588], [4.524, 4.478, 11.047], [10.05, 3.931, 8.873], [2.306, 0.413, 6.214], [2.175, 1.306, 10.396], [7.704, 5.474, 5.926], [7.001, 9.549, 8.77], [0.225, 5.644, 5.719], [2.143, 3.384, 5.984], [7.676, 8.526, 6.15], [5.615, 3.677, 7.765], [6.231, 4.824, 5.52], [2.024, 1.841, 5.48], [4.692, 6.646, 9.712], [0.755, 1.698, 12.458], [0.423, 7.21, 5.263], [0.58, 5.734, 7.313], [1.295, 9.807, 5.548], [1.266, 4.502, 5.155], [0.193, 8.676, 5.988], [4.169, 6.064, 11.139], [5.985, 3.763, 11.13], [9.335, 2.49, 9.175], [8.732, 0.555, 12.277], [5.185, 1.468, 12.622], [2.241, 10.015, 12.627], [2.8, 9.469, 14.068], [9.249, 6.909, 24.01], [7.75, 2.431, 18.185], [7.5, 9.662, 25.784], [5.752, 8.373, 25.404], [0.527, 3.037, 22.117], [2.254, 4.389, 23.821], [7.513, 3.044, 21.855], [4.003, 1.979, 25.843], [6.028, 3.268, 19.842], [6.73, 4.269, 16.061], [10.344, 1.395, 17.676], [9.256, 3.131, 25.409], [0.501, 0.545, 24.31], [5.757, 4.381, 23.824], [0.505, 1.979, 25.838], [4.007, 0.191, 22.159], [0.535, 0.246, 22.213], [2.74, 1.413, 17.453], [9.25, 8.374, 25.403], [9.18, 9.422, 21.729], [3.997, 9.664, 25.778], [7.501, 7.222, 25.831], [2.159, 5.732, 20.171], [9.617, 5.517, 20.107], [9.371, 7.965, 20.19], [4.083, 8.303, 21.347], [7.501, 5.79, 24.304], [7.595, 1.674, 20.389], [7.462, 8.262, 21.879], [5.264, 0.538, 17.31], [5.776, 9.529, 21.604], [9.414, 2.867, 20.124], [2.382, 9.487, 21.68], [3.998, 7.224, 25.83], [4.001, 4.419, 25.776], [2.298, 4.234, 21.664], [0.478, 1.592, 20.688], [0.497, 9.665, 25.775], [4.0, 5.792, 24.304], [3.883, 7.002, 19.695], [5.589, 5.969, 20.399], [7.505, 1.977, 25.845], [4.002, 0.545, 24.316], [0.503, 4.42, 25.772], [7.449, 3.338, 14.34], [5.755, 9.632, 23.826], [2.252, 6.912, 24.006], [5.756, 3.128, 25.411], [2.254, 1.66, 24.022], [4.717, 3.363, 17.486], [5.751, 6.906, 24.014], [0.539, 8.232, 22.058], [2.249, 9.635, 23.82], [9.254, 4.384, 23.821], [2.254, 3.131, 25.407], [5.754, 1.656, 24.029], [4.07, 1.665, 16.051], [9.276, 0.376, 20.313], [9.252, 1.66, 24.025], [7.503, 0.543, 24.317], [0.521, 5.607, 22.168], [8.05, 1.783, 15.568], [6.331, 8.35, 19.694], [2.25, 8.376, 25.4], [3.994, 3.115, 21.505], [5.625, 4.356, 21.67], [0.5, 5.794, 24.299], [7.506, 4.418, 25.779], [9.245, 9.635, 23.824], [9.283, 4.175, 21.721], [7.546, 6.787, 20.35], [0.502, 7.224, 25.826], [9.656, 9.836, 15.612], [1.885, 8.143, 19.926], [6.598, 3.855, 17.983], [3.566, 1.678, 12.552], [7.41, 5.494, 18.473], [5.729, 2.138, 14.01], [3.642, 4.947, 16.404], [6.285, 8.204, 16.806], [7.387, 9.894, 11.461], [4.182, 5.933, 17.968], [1.803, 3.012, 19.911], [5.818, 10.471, 12.463], [4.048, 8.738, 18.497], [6.32, 8.888, 10.104], [9.648, 4.571, 16.382], [4.196, 6.059, 14.944], [3.924, 5.486, 22.241], [8.438, 5.192, 14.146], [1.953, 9.73, 17.933], [7.814, 10.165, 17.907], [7.502, 0.316, 22.13], [9.252, 2.903, 13.431], [9.957, 7.2, 14.95], [3.362, 0.175, 14.976], [8.089, 6.178, 12.176], [3.963, 1.86, 19.516], [5.091, 6.644, 12.329], [7.613, 5.567, 22.016], [2.053, 0.301, 20.119], [0.51, 6.937, 20.681], [0.125, 3.927, 18.183], [8.89, 0.682, 16.774], [7.865, 6.514, 16.055], [5.934, 9.41, 18.051], [1.843, 5.091, 16.647], [0.275, 4.922, 14.497]]}, "structure_after_r2SCAN": {"cell_angstrom": [10.5, 10.5, 31.0], "elements": "O O Si O Si O O O O O Si Si O O O O O O O Si O O Si O O O O O Si O O O O Si O Si O Si O O Si O O O Si O O O Si O Si Si Si Si Si O O O O O O O O O Si Si Si Si O Si O Si O O O Hf O O O O O O O Hf Hf O O O O O Hf Hf O O O O O O Hf Hf O O Hf O Hf O O Hf Hf O Hf Hf O O Hf O Hf O O Hf O O O O O O Hf O Hf O O Hf O O O Hf O Hf Hf O O Hf Hf O O O Nb O O O Nb O Nb O O O O O O O O O La O O O O O La La O O O Nb La Nb La Nb O La", "tags": "111011001000011111000100110010101011101010011011010000000011000001111111212212121112222111212211112111111221122112221222212122221122111211222112111111111111111111111111111111111111", "positions_angstrom": [[3.446, 3.496, 15.127], [0.452, 7.233, 9.991], [1.3, 0.641, 9.191], [2.556, 7.418, 8.624], [2.215, 1.048, 11.95], [5.816, 2.193, 11.217], [2.048, 0.667, 7.797], [3.734, 3.728, 5.864], [10.354, 1.269, 8.861], [0.396, 8.59, 7.58], [4.088, 7.032, 8.274], [5.14, 9.681, 6.745], [4.251, 5.845, 7.187], [1.735, 8.852, 14.875], [4.114, 8.458, 13.773], [6.781, 4.253, 12.435], [1.266, 9.616, 9.727], [0.153, 5.648, 12.006], [7.866, 5.01, 7.475], [4.957, 4.532, 6.548], [5.914, 10.472, 7.947], [9.21, 2.591, 10.759], [1.022, 4.642, 8.438], [4.654, 8.32, 7.484], [6.669, 7.285, 14.078], [8.061, 10.478, 9.618], [7.579, 8.41, 7.775], [7.849, 2.363, 8.214], [9.667, 1.96, 12.192], [9.134, 9.117, 5.703], [6.129, 0.539, 19.794], [1.551, 3.405, 7.526], [6.964, 4.282, 9.871], [1.189, 8.236, 8.928], [0.513, 8.276, 17.088], [0.243, 8.583, 15.53], [8.271, 8.548, 12.072], [7.139, 3.821, 8.294], [2.678, 6.475, 11.526], [9.204, 5.132, 5.332], [1.206, 6.1, 10.9], [6.347, 9.361, 5.67], [3.873, 10.435, 6.072], [1.754, 4.994, 9.791], [5.107, 7.189, 13.789], [7.524, 7.031, 5.588], [4.523, 4.478, 11.034], [10.049, 3.935, 8.836], [2.306, 0.413, 6.214], [2.194, 1.33, 10.346], [7.704, 5.474, 5.926], [7.001, 9.549, 8.77], [0.225, 5.644, 5.719], [2.143, 3.384, 5.984], [7.676, 8.526, 6.15], [5.615, 3.677, 7.765], [6.231, 4.824, 5.52], [2.024, 1.841, 5.48], [4.728, 6.636, 9.679], [0.771, 1.655, 12.403], [0.423, 7.21, 5.263], [0.58, 5.734, 7.313], [1.295, 9.807, 5.548], [1.266, 4.502, 5.155], [0.193, 8.676, 5.988], [4.201, 6.069, 11.102], [5.997, 3.787, 11.105], [9.34, 2.491, 9.145], [8.675, 0.689, 12.295], [5.204, 1.498, 12.585], [2.322, 10.029, 12.544], [2.921, 9.512, 13.975], [9.447, 7.068, 23.735], [7.88, 2.555, 17.95], [7.698, 9.821, 25.508], [5.95, 8.532, 25.129], [0.711, 3.18, 21.837], [2.452, 4.549, 23.545], [7.697, 3.194, 21.61], [4.202, 2.138, 25.567], [6.188, 3.394, 19.626], [6.813, 4.388, 15.889], [10.512, 1.623, 17.547], [9.454, 3.29, 25.133], [0.699, 0.705, 24.034], [5.956, 4.54, 23.548], [0.703, 2.139, 25.562], [4.196, 0.352, 21.868], [0.736, 0.405, 21.934], [2.906, 1.51, 17.251], [9.448, 8.533, 25.127], [9.372, 9.561, 21.466], [4.195, 9.823, 25.503], [7.699, 7.381, 25.555], [2.333, 5.867, 19.899], [9.854, 5.649, 19.833], [9.551, 8.099, 19.953], [4.28, 8.451, 21.109], [7.699, 5.95, 24.029], [7.779, 1.814, 20.15], [7.651, 8.412, 21.643], [5.452, 0.694, 17.079], [5.966, 9.665, 21.346], [9.575, 3.007, 19.879], [2.574, 9.638, 21.407], [4.197, 7.383, 25.555], [4.2, 4.578, 25.5], [2.479, 4.373, 21.395], [0.657, 1.724, 20.392], [0.695, 9.824, 25.499], [4.198, 5.952, 24.029], [4.07, 7.134, 19.473], [5.784, 6.112, 20.17], [7.704, 2.136, 25.57], [4.2, 0.705, 24.041], [0.701, 4.579, 25.496], [7.539, 3.432, 14.224], [5.953, 9.791, 23.55], [2.45, 7.071, 23.731], [5.954, 3.287, 25.135], [2.452, 1.819, 23.746], [4.838, 3.476, 17.287], [5.949, 7.065, 23.738], [0.734, 8.386, 21.802], [2.447, 9.795, 23.545], [9.452, 4.544, 23.545], [2.452, 3.29, 25.131], [5.953, 1.816, 23.753], [4.223, 1.786, 15.835], [9.457, 0.509, 20.062], [9.45, 1.819, 23.749], [7.701, 0.702, 24.042], [0.716, 5.768, 21.902], [8.191, 1.89, 15.402], [6.508, 8.489, 19.47], [2.448, 8.535, 25.124], [4.174, 3.265, 21.273], [5.801, 4.497, 21.42], [0.699, 5.954, 24.023], [7.704, 4.577, 25.503], [9.444, 9.794, 23.548], [9.472, 4.317, 21.455], [7.718, 6.942, 20.112], [0.7, 7.383, 25.551], [9.917, 10.019, 15.531], [2.096, 8.282, 19.683], [6.734, 3.987, 17.802], [3.585, 1.735, 12.498], [7.571, 5.628, 18.267], [5.752, 2.185, 13.965], [3.777, 5.028, 16.232], [6.508, 8.385, 16.596], [7.404, 9.972, 11.445], [4.366, 6.035, 17.773], [2.001, 3.156, 19.662], [5.801, 10.492, 12.438], [4.243, 8.873, 18.263], [6.35, 8.89, 10.113], [9.737, 4.734, 16.245], [4.368, 6.125, 14.792], [4.098, 5.651, 21.957], [8.5, 5.284, 14.018], [2.155, 9.811, 17.623], [8.011, 10.329, 17.748], [7.687, 0.47, 21.864], [9.382, 3.045, 13.346], [10.033, 7.358, 14.769], [3.481, 0.228, 14.863], [8.079, 6.309, 12.101], [4.129, 1.946, 19.302], [5.176, 6.677, 12.223], [7.821, 5.719, 21.754], [2.225, 0.418, 19.834], [0.707, 7.088, 20.422], [0.349, 4.143, 18.013], [9.078, 0.87, 16.648], [8.011, 6.629, 15.925], [6.124, 9.584, 17.84], [1.978, 5.26, 16.451], [0.364, 5.016, 14.361]]}, "run_times": ["melt and quench of 2 cells with the learned potential PET-MAD, 64 runs (180 atoms): 2,250 to 5,180 s each on 4 vCPUs (AMD EPYC, Intel Xeon).", "r²SCAN relaxation, 128 runs (180 atoms): 137 to 967 s each on 16 vCPUs (AMD EPYC, Intel Xeon).", "HSE06 single point, 4 runs (180 atoms): 591 to 1,078 s each on 16 vCPUs (AMD EPYC, Intel Xeon)."]}